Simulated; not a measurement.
{"material": "amorphous SiO₂/largely crystalline HfO₂ with an oxide layer of 50% Dy and 50% In, at 3.6×10¹⁴ cations/cm²", "family": "thinner and thicker dipole layers between amorphous silica and largely crystalline hafnia", "design": {"dopant": "Dy", "codopant": "In", "share": 50, "cations": 4}, "added_cations_1e14_per_cm2": {"Dy": 1.81, "In": 1.81}, "method": "Learned potentials made this structure. NEP89 quenched the two films, and PET-MAD relaxed them, and then, with every mass set to 25 u, melted the middle of the stack at 5000 K, held it at 3200 K for 4.5 ps, cooled it to 1400 K in 9 ps and then to 100 K, and relaxed it. r²SCAN in our DFT code at 500 eV (PAW, Γ point, dipole correction) then relaxed it for up to 12 steps, towards 0.12 eV/Å. Atoms tagged 0 stayed where the potentials put them, and those tagged 2 moved as one body. The undoped stacks' and crystalline oxides' values were calculated beforehand in our DFT code, with the same PAW files. A threshold shift is the vacuum step of a blank, which is the same stack with a layer of HfO₂, less this stack's. The learned potential is poor for open 4f shells, so it melted Y in place of Dy, and only the DFT relaxation tells the two apart. There Dy is trivalent, with its 4f electrons held in the core, so their levels are left out of the gap. The blank's layer has as many cations as this one. What HSE06 adds to the blank is taken from a blank with eight. No cell was tested for whether bonds still join the silica to the hafnia.", "check_against_measurements": "At this dose the method failed its check. With La, Al and Y, mean shifts from the blank were 0.165 V off, where predicting no shift gives 0.166, though the three came out in the measured order. From the stack with no layer, which wasn't the check's zero, they were 0.05 V off. The measured values were interpolated or scaled from other doses, and the other elements and quantities are unchecked at this one. Measured with Dy alone, in other stacks: about −0.25 V from a 1 nm cap, of which an unknown share reached the interface (Van Elshocht et al., Journal of Vacuum Science and Technology B 27, 209, 2009). No measured shift was compared for In.", "limits": "There is no silicon channel, gate metal or fixed charge, and the layer was put at the interface by hand. The potentials have no explicit long-range electrostatics. PET-MAD's energies favour large dipoles more than r²SCAN's do, so it probably exaggerates differences between layers. The slab's free faces can set its gap. The melt's height is fixed by an assumed volume for each oxide, which the added thickness mostly repeats.", "note": "This is one small glass. Its step scatters from glass to glass by 0.6 to 1.2 V, depending on the layer, so only the mean of many is a prediction. A state's shares are as our DFT code divides it among the atoms, and another division would give other shares.", "caution": "Some of these results are doubtful; see the notes after them.", "zero_of_the_shifts": "The blank only adds HfO₂ to HfO₂, which should shift nothing, yet its vacuum step lies 0.21 ± 0.05 V from that of the stack with no layer, for an unknown cause. So the zero of these shifts is unsure by about that much, and those from the blank were mostly more negative than the measured ones. This layer's mean shift is negative from the blank and positive from the stack with no layer, so the calculation doesn't show which way it moves a threshold.", "threshold_shift_of_all_cells_V": {"mean": -0.118, "standard_error": 0.064, "cells": 128, "mean_from_the_stack_with_no_layer": 0.095}, "r2SCAN": {"vacuum_step_hafnia_less_silica_eV": -0.666, "slab_gap_eV": 3.096, "highest_filled_state_shares": {"O": 0.95, "Si": 0.0, "Hf": 0.04, "Dy": 0.0, "In": 0.0}, "lowest_empty_state_shares": {"O": 0.49, "Si": 0.03, "Hf": 0.04, "Dy": 0.02, "In": 0.42}, "threshold_shift_V": -1.036, "largest_force_left_eV_per_angstrom": 0.115, "dopants": {"Dy": {"effective_coordination_number": 4.66, "oxygen_bond_angstrom": 2.244, "share_of_its_oxygens_on_Si": 0.82, "share_of_its_oxygens_on_Hf": 0.27}, "In": {"effective_coordination_number": 4.55, "oxygen_bond_angstrom": 2.124, "share_of_its_oxygens_on_Si": 0.7, "share_of_its_oxygens_on_Hf": 0.5}}, "Si_O_Si_bridges": 41, "oxygens_on_one_Si": 14, "O_O_bonds": 0}, "structure_from_the_learned_potentials": {"cell_angstrom": [10.5, 10.5, 28.0], "elements": "O Si Si O O Si Si O O Si O O Si O O O O O Si O O O O O O O O O Si O O Si O O O Si Si O O O Si O O O Si O O Si O O Si Si Si O Si O O O O Si O O Si Si Si O Si Si O O O O O O Hf O Hf Hf O O O O Hf Hf O Hf O O O O O O Hf Hf O O Hf Hf O O Hf O O Hf Hf O O O O Hf Hf O O Hf O O Hf O O O O O Hf O O Hf O Hf O Hf O O O O Hf O O O Hf O O O O Hf O O O Dy O O In O In Dy", "tags": "0111010000010110100011110101010100000000111101111010001110010101110110011122112221212211122212112211221222211112112111221212121112222212112211211111111111", "positions_angstrom": [[0.079, 10.281, 7.734], [8.329, 3.26, 14.265], [6.367, 6.473, 10.215], [1.019, 3.3, 9.858], [1.404, 2.57, 7.53], [6.829, 3.669, 9.108], [5.028, 10.358, 7.098], [2.867, 2.865, 5.42], [10.083, 4.404, 7.753], [9.795, 4.608, 6.142], [2.537, 8.238, 8.502], [8.004, 3.075, 9.974], [1.362, 2.436, 5.908], [8.592, 9.543, 12.037], [3.654, 9.652, 10.652], [9.0, 10.304, 5.574], [7.63, 7.316, 10.786], [5.268, 10.115, 8.677], [1.043, 3.939, 8.33], [8.203, 4.44, 5.791], [8.594, 9.284, 9.42], [5.717, 5.538, 11.439], [2.109, 3.936, 14.239], [0.907, 9.295, 9.953], [4.459, 1.349, 6.794], [1.79, 0.892, 11.096], [0.972, 0.906, 5.518], [5.307, 7.646, 9.777], [0.024, 10.211, 6.096], [0.044, 6.907, 13.083], [4.045, 9.175, 6.565], [4.644, 4.39, 10.818], [6.815, 3.069, 7.574], [0.403, 8.743, 5.575], [2.076, 5.134, 7.935], [9.358, 0.05, 8.786], [3.682, 5.298, 8.157], [0.218, 3.483, 5.381], [10.279, 6.094, 5.692], [7.656, 1.917, 5.455], [1.336, 7.125, 12.118], [1.915, 8.667, 12.187], [9.936, 3.544, 14.533], [3.706, 3.845, 11.996], [0.621, 7.326, 6.315], [3.842, 5.304, 9.754], [2.415, 6.048, 12.743], [5.06, 9.252, 10.008], [6.352, 9.697, 10.915], [2.228, 7.192, 6.104], [2.07, 9.789, 11.006], [4.264, 2.882, 6.266], [7.805, 0.562, 6.32], [8.265, 0.832, 7.865], [0.586, 1.954, 10.722], [5.462, 3.264, 10.002], [6.742, 5.359, 9.082], [6.435, 10.212, 6.316], [4.238, 3.925, 7.523], [1.052, 9.263, 15.324], [4.31, 6.599, 7.403], [1.107, 6.831, 10.477], [3.308, 7.849, 7.113], [3.215, 4.712, 13.317], [1.109, 7.862, 9.192], [9.873, 1.071, 9.952], [7.058, 3.302, 6.003], [7.802, 8.935, 10.788], [1.934, 0.182, 15.329], [5.545, 3.432, 5.386], [0.199, 7.421, 7.9], [10.323, 2.325, 12.075], [7.764, 9.404, 14.99], [1.976, 7.89, 15.439], [4.25, 3.828, 21.093], [0.369, 3.831, 22.567], [5.626, 8.976, 18.488], [3.145, 7.215, 17.072], [5.666, 5.583, 20.61], [3.136, 5.578, 20.805], [2.81, 0.327, 22.616], [6.702, 10.425, 17.689], [6.914, 2.077, 22.193], [0.485, 5.638, 18.444], [8.388, 5.579, 20.805], [6.915, 9.077, 22.193], [10.142, 2.27, 16.852], [4.535, 0.465, 18.881], [9.831, 5.39, 16.759], [8.06, 7.327, 22.617], [5.619, 3.831, 22.565], [5.663, 2.081, 20.608], [3.264, 3.912, 17.433], [1.665, 9.076, 22.195], [9.697, 3.894, 18.954], [1.75, 3.829, 18.742], [1.665, 5.577, 22.196], [4.252, 7.328, 21.094], [7.811, 6.826, 13.782], [2.234, 2.267, 16.748], [1.665, 2.077, 22.193], [0.369, 0.331, 22.566], [7.016, 4.072, 18.383], [9.502, 3.828, 21.093], [9.501, 7.33, 21.093], [0.368, 7.333, 22.569], [0.414, 2.082, 20.61], [4.489, 5.605, 17.01], [9.848, 0.358, 19.005], [8.864, 8.462, 13.722], [5.837, 5.722, 18.538], [3.137, 9.077, 20.805], [7.452, 2.074, 16.984], [8.656, 3.713, 17.198], [8.06, 0.327, 22.616], [1.704, 7.436, 18.373], [6.925, 0.496, 15.719], [4.535, 3.848, 19.022], [2.81, 7.325, 22.618], [3.136, 2.08, 20.804], [6.783, 7.387, 18.143], [8.387, 9.079, 20.805], [3.562, 0.55, 16.845], [2.811, 3.827, 22.619], [7.562, 4.198, 15.357], [9.501, 0.329, 21.092], [4.113, 9.003, 17.067], [5.986, 2.106, 18.438], [1.818, 0.149, 18.206], [4.25, 0.329, 21.092], [5.618, 0.332, 22.566], [0.416, 5.583, 20.611], [8.387, 2.079, 20.803], [5.618, 7.331, 22.569], [0.328, 9.102, 18.508], [0.415, 9.081, 20.609], [9.796, 7.315, 18.996], [4.649, 2.358, 17.025], [6.916, 5.577, 22.195], [5.666, 9.081, 20.61], [4.349, 7.255, 18.994], [1.946, 5.437, 16.725], [8.061, 3.827, 22.618], [0.752, 1.891, 18.478], [5.012, 0.412, 15.412], [4.534, 5.124, 14.132], [0.094, 9.391, 14.057], [8.285, 1.891, 11.699], [7.986, 1.667, 14.206], [0.03, 9.14, 16.575], [0.932, 2.138, 15.088], [7.736, 3.781, 12.831], [6.504, 5.353, 13.739], [0.573, 5.578, 14.916]]}, "structure_after_r2SCAN": {"cell_angstrom": [10.5, 10.5, 28.0], "elements": "O Si Si O O Si Si O O Si O O Si O O O O O Si O O O O O O O O O Si O O Si O O O Si Si O O O Si O O O Si O O Si O O Si Si Si O Si O O O O Si O O Si Si Si O Si Si O O O O O O Hf O Hf Hf O O O O Hf Hf O Hf O O O O O O Hf Hf O O Hf Hf O O Hf O O Hf Hf O O O O Hf Hf O O Hf O O Hf O O O O O Hf O O Hf O Hf O Hf O O O O Hf O O O Hf O O O O Hf O O O Dy O O In O In Dy", "tags": "0111010000010110100011110101010100000000111101111010001110010101110110011122112221212211122212112211221222211112112111221212121112222212112211211111111111", "positions_angstrom": [[0.079, 10.281, 7.734], [8.587, 3.732, 14.166], [6.449, 6.53, 10.164], [1.025, 3.341, 9.851], [1.404, 2.57, 7.53], [6.858, 3.699, 9.106], [5.028, 10.358, 7.098], [2.867, 2.865, 5.42], [10.083, 4.404, 7.753], [9.795, 4.608, 6.142], [2.537, 8.238, 8.502], [8.022, 3.09, 9.973], [1.362, 2.436, 5.908], [8.622, 9.744, 12.01], [3.686, 9.698, 10.619], [9.0, 10.304, 5.574], [7.689, 7.368, 10.781], [5.268, 10.115, 8.677], [1.043, 3.939, 8.33], [8.203, 4.44, 5.791], [8.61, 9.293, 9.433], [5.783, 5.631, 11.393], [2.356, 4.268, 14.4], [0.933, 9.351, 9.927], [4.459, 1.349, 6.794], [1.824, 0.969, 11.036], [0.972, 0.906, 5.518], [5.356, 7.671, 9.734], [0.024, 10.211, 6.096], [0.089, 7.214, 13.139], [4.045, 9.175, 6.565], [4.695, 4.485, 10.831], [6.815, 3.069, 7.574], [0.403, 8.743, 5.575], [2.076, 5.134, 7.935], [9.358, 0.05, 8.786], [3.682, 5.298, 8.157], [0.218, 3.483, 5.381], [10.279, 6.094, 5.692], [7.656, 1.917, 5.455], [1.35, 7.298, 12.12], [1.977, 8.799, 12.166], [10.191, 4.031, 14.354], [3.779, 4.022, 12.062], [0.621, 7.326, 6.315], [3.851, 5.336, 9.75], [2.415, 6.228, 12.781], [5.094, 9.265, 10.011], [6.364, 9.703, 10.932], [2.228, 7.192, 6.104], [2.107, 9.875, 10.959], [4.264, 2.882, 6.266], [7.805, 0.562, 6.32], [8.265, 0.832, 7.865], [0.586, 1.987, 10.687], [5.493, 3.338, 10.024], [6.807, 5.391, 9.048], [6.435, 10.212, 6.316], [4.238, 3.925, 7.523], [1.228, 9.81, 15.233], [4.31, 6.599, 7.403], [1.083, 6.913, 10.511], [3.308, 7.849, 7.113], [3.363, 4.981, 13.342], [1.104, 7.901, 9.192], [9.887, 1.102, 9.926], [7.058, 3.302, 6.003], [7.835, 8.995, 10.827], [2.115, 0.731, 15.26], [5.545, 3.432, 5.386], [0.199, 7.421, 7.9], [10.356, 2.403, 12.044], [7.941, 9.914, 14.988], [2.201, 8.492, 15.379], [4.427, 4.506, 21.042], [0.545, 4.509, 22.517], [5.81, 9.616, 18.45], [3.317, 7.867, 17.022], [5.842, 6.261, 20.56], [3.313, 6.256, 20.754], [2.987, 1.005, 22.565], [6.992, 10.962, 17.683], [7.091, 2.755, 22.143], [0.636, 6.303, 18.388], [8.564, 6.256, 20.755], [7.092, 9.754, 22.143], [10.302, 2.906, 16.8], [4.739, 1.143, 18.793], [9.999, 5.984, 16.675], [8.236, 8.004, 22.566], [5.796, 4.509, 22.515], [5.84, 2.759, 20.557], [3.404, 4.545, 17.364], [1.842, 9.753, 22.144], [9.858, 4.553, 18.902], [1.913, 4.484, 18.689], [1.842, 6.255, 22.145], [4.428, 8.006, 21.044], [7.779, 7.348, 13.683], [2.38, 2.838, 16.776], [1.841, 2.755, 22.143], [0.546, 1.009, 22.516], [7.174, 4.764, 18.306], [9.679, 4.506, 21.043], [9.678, 8.007, 21.043], [0.545, 8.01, 22.519], [0.591, 2.76, 20.559], [4.647, 6.253, 16.942], [10.022, 1.026, 18.945], [8.988, 8.865, 13.781], [5.977, 6.391, 18.481], [3.314, 9.755, 20.755], [7.59, 2.7, 16.99], [8.81, 4.333, 17.167], [8.237, 1.004, 22.565], [1.868, 8.094, 18.312], [7.166, 1.034, 15.766], [4.697, 4.507, 18.956], [2.986, 8.003, 22.567], [3.313, 2.758, 20.754], [6.946, 8.026, 18.079], [8.563, 9.756, 20.755], [3.759, 1.178, 16.811], [2.988, 4.505, 22.568], [7.841, 4.715, 15.232], [9.677, 1.007, 21.042], [4.286, 9.649, 17.036], [6.108, 2.835, 18.392], [1.991, 0.766, 18.193], [4.427, 1.006, 21.042], [5.795, 1.01, 22.515], [0.593, 6.26, 20.56], [8.564, 2.757, 20.753], [5.795, 8.009, 22.518], [0.499, 9.762, 18.449], [0.592, 9.759, 20.559], [9.963, 7.966, 18.933], [4.804, 3.036, 16.945], [7.092, 6.255, 22.144], [5.842, 9.759, 20.56], [4.514, 7.912, 18.945], [2.108, 6.082, 16.696], [8.238, 4.505, 22.567], [0.926, 2.529, 18.443], [5.263, 1.032, 15.432], [4.696, 5.503, 14.041], [0.26, 9.843, 13.964], [8.314, 2.051, 11.794], [8.244, 2.138, 14.236], [0.221, 9.759, 16.504], [1.086, 2.59, 15.087], [7.9, 4.122, 12.734], [6.666, 5.727, 13.627], [0.799, 5.971, 14.894]]}, "notes_on_the_results": {"known_limit": "Where our DFT code holds a lanthanide's 4f shell in the core, it uses pslibrary's PAW files with an added f projector. That projector was set by agreement with VASP, so a repeat in VASP isn't wholly independent. "}, "run_times": ["melt and quench of 2 cells with the learned potential PET-MAD, 64 runs (154 atoms): 1,740 to 5,097 s each on 4 vCPUs (AMD EPYC, Intel Xeon).", "r²SCAN relaxation in our DFT code, 128 runs (154 atoms): 79 to 1,364 s each on 16 vCPUs (AMD EPYC, Intel Xeon).", "HSE06 single point in our DFT code, 4 runs (154 atoms): 399 to 471 s each on 16 vCPUs (AMD EPYC)."]}